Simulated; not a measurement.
{"property": "hyperfine couplings of a paramagnetic defect, as ESR and ENDOR would see them", "host": "bulk hexagonal BN", "formula": "BN", "defect": "B on a site of N next to a vacancy of N", "symbol": "B_N–v_N", "charge": 0, "spin_S": "1/2", "method": "Every coupling is calculated by DFT, and not measured, in the plane-wave PAW program VASP 6.6.1 (a patched build), with the tensors as in Szász, Hornos, Marsman and Gali (Phys. Rev. B 88, 075202). Each is under its method's name: the screened hybrid HSE06; DD-PBE0, an unscreened hybrid with a share of 1/ε∞ = 0.262 of exact exchange (with ε∞ from r²SCAN in our DFT code); the meta-GGA r²SCAN; or the GGA PBEsol. With less exact exchange a trapped carrier tends to spread further. The cell has 168 sites, on the measured lattice (Wyckoff, Crystal Structures, volume 1, 1963), with the Γ point alone, a cutoff of 400 eV and the PAW files B and N. The starting structure and the spin came from an earlier search over sites, shapes and spins, in r²SCAN and HSE06 in our DFT code. HSE06 relaxed it at that spin, aiming at forces under 0.05 eV/Å. Each method was then made self-consistent at that one structure and spin, from HSE06's orbitals. The contact term includes VASP's perturbative term for the core's polarisation at B and N, which VASP finds with a GGA's potential in every method. The calculation is scalar-relativistic, with no spin–orbit coupling, and so has no g shift and no orbital term. It has no vibrations either. Nuclear spins, moments and abundances are from EasySpin's table, after Stone (IAEA INDC(NDS)-0658 and 0650).", "lab_check": "For nuclei other than transition-metal guests' own, the method passed its check against 73 measured couplings of 45 centres: HSE06's median error in a coupling's size was 7%, with 65 within 30%. DD-PBE0's was 7%, r²SCAN's 10% and PBEsol's 19%. HSE06's median error in 16 measured quadrupole couplings' sizes was 8%, and 58 of 71 centres had the point group of their source's model. Signs weren't checked, and many of the measured values were read from abstracts or from others' tables. Another 8 measured centres have no finished calculation.", "known_error": "In tests in HSE06 on a few centres, the largest coupling of the atom with the most spin changed by up to 7% in a cell twice as large (5 centres, in SiC, AlN, Si₃N₄ and HfO₂), by up to 3% with a higher cutoff and finer grids (9 centres), and by under 1% when relaxed further (10). In the first two of those tests, weaker couplings changed by up to 11% and 6%. All of those were at the Γ point. For five more centres in smaller cells of InGaZnO₄, In₂O₃ and ZnO, three of them at a mean-value point, the higher cutoff and finer grids changed none by over 4%. In narrower gaps the spin reaches further, and the errors are larger: for Se⁺ in Si, in PBEsol, 512 sites on a mesh changed the nearest Si's coupling by about 20%, and a weaker one by over a factor of two. Each PAW file was tested on a few small radicals or free ions, against all-electron X2C in PySCF in the same functional, with the coupling's operator by our own code. Each isotope below has VASP's error in a for the worst test with s-like spin, and for the worst with pure p or d spin, whose a comes from polarisation alone, where there was such a test. Those errors are percentages of the all-electron HSE06 value, and a positive one lies on the side away from zero. With p or d spin, much of r²SCAN's and PBEsol's difference from HSE06 in a is this error in the core's treatment, so b and the atoms' spins compare the functionals more fairly. The field gradients weren't tested in that way. Quadrupole couplings of B, Zn, Ga, Ge and In may be somewhat off. Searching 61 defects again, with three times the random moves, found a lower state at 7 of their 183 stable charges (4%).", "definitions": "Couplings are for H = S·A·I, with the state's whole spin S, and include the sign of the isotope's magnetic moment. The isotropic part a is the contact term. The axial part b is half of the dipolar principal value of largest size, so an axial tensor has a + 2b along its axis and a − b across it. At g = 2, 28.0 MHz splits a line by 1 mT. Vzz is the electric field gradient's principal value of largest size, and η is |Vxx − Vyy|/|Vzz|. In the methods other than HSE06, b and Vzz are from the principal values whose axes lie nearest to HSE06's. An atom's spin is the net spin, in electrons, of all the space that is nearer to it than to any other atom, so a vacancy's is shared among its neighbours. The parts by angular momentum are those within its PAW sphere, which misses much of a diffuse orbital and can take in some of a neighbour's. Places are in Å from the defect's middle. They and the axes are in the Cartesian frame of the primitive cell below. A small v is a vacancy.", "structure_in_HSE06": {"in_words": "One B lies on a 3-fold site of N, with 3 B at 1.58 to 1.63 Å. A 3-fold site of N is empty, 2.32 Å from the B. A host's atom between the sites, with an empty site beside it, has sometimes just swung aside, with its bonds whole.", "atoms_as_element_x_y_z_spin": ["B -0.56 1.01 0.01 0.39", "B -0.48 -0.61 0.00 0.23", "B 0.47 -2.39 0.00 0.02", "B 0.69 1.97 -0.01 0.05", "B 1.89 -0.15 -0.01 0.00", "B -1.96 1.85 0.00 0.06"]}, "spin_on_all_atoms_by_element": {"HSE06": {"B": 0.83, "N": 0.17}, "DD-PBE0": {"B": 0.83, "N": 0.16}, "r²SCAN": {"B": 0.82, "N": 0.18}, "PBEsol": {"B": 0.81, "N": 0.19}}, "isotopes": {"¹¹B": {"I": "3/2", "γ/2π_MHz/T": 13.663, "Q_barn": 0.04059, "natural_abundance_percent": 80.1, "tests_on_radicals": {"with s-like spin": {"all_electron_a_in_HSE06_MHz": 375, "VASP's_error_percent": {"HSE06": 1, "r²SCAN": 2, "PBEsol": 4}}, "with pure p spin": {"all_electron_a_in_HSE06_MHz": -22.0, "VASP's_error_percent": {"HSE06": 99, "r²SCAN": -81, "PBEsol": 5}}, "VASP's_error_in_b_in_HSE06_percent": 2}}, "¹⁴N": {"I": "1", "γ/2π_MHz/T": 3.078, "Q_barn": 0.02044, "natural_abundance_percent": 99.632, "tests_on_radicals": {"with s-like spin": {"all_electron_a_in_HSE06_MHz": 127, "VASP's_error_percent": {"HSE06": 2, "r²SCAN": 13, "PBEsol": 5}}, "with pure p spin": {"all_electron_a_in_HSE06_MHz": 26.2, "VASP's_error_percent": {"HSE06": 6, "r²SCAN": 67, "PBEsol": 22}}, "VASP's_error_in_b_in_HSE06_percent": 3}}}, "about_the_shells": "No symmetry was imposed on the runs. The approximate point group has those of the crystal's operations that keep the nearby atoms within 0.07 Å (0.2 Å in a flexible network, if its bonds match), and the main spins and their couplings within 15%, in HSE06 or on a mesh if one was run. Spins and tensors are averaged over it, since the supercell and its k-point often have less symmetry than the defect. Where they split like nuclei by more than that, the group found is too low. A shell is the nuclei of one element that lie about as far from the defect's middle and whose principal values match within about 5% of the largest, by symmetry or by chance. Its values are their mean, and its place, neighbours and axis are those of one of them. Only the defect's own atoms, those with the most spin and the most strongly coupled are given, and none that lies nearly as close to the defect's image in the next cell. The values are for one frozen structure, whose spin can be gathered on fewer atoms than ESR finds. A real centre that hops or tunnels between like distortions shows their average, and one on another of the host's sites may differ.", "approximate_point_group": "Cs", "shells": [{"nucleus": "¹¹B", "count": 1, "role": "the defect's own and the one with the most spin in HSE06", "place_Å": "-0.56 1.01 0.01", "neighbours": "3 B at 1.58 to 1.63 Å", "spin_on_each_atom": {"HSE06": 0.386, "DD-PBE0": 0.389, "r²SCAN": 0.386, "PBEsol": 0.344}, "spin_in_its_sphere_in_HSE06": {"s": 0.007, "p": 0.171}, "isotropic_a_MHz": {"HSE06": 0.77, "DD-PBE0": 0.85, "r²SCAN": 15.9, "PBEsol": 2.3}, "core's_part_of_a_in_HSE06_MHz": -27.0, "axial_b_MHz": {"HSE06": 21.2, "DD-PBE0": 21.3, "r²SCAN": 21.9, "PBEsol": 18.9}, "principal_values_in_HSE06_MHz": [43.1, -21.5, -19.3], "axis_of_b_in_HSE06": "0.00 0.00 1.00", "quadrupole_coupling_eQVzz/h_MHz": {"HSE06": 4.6, "DD-PBE0": 4.59, "r²SCAN": 4.51, "PBEsol": 4.66}, "η_in_HSE06": 0.36}, {"nucleus": "¹¹B", "count": 1, "place_Å": "-0.48 -0.61 0.00", "from_the_nearest_atom_with_the_most_spin_Å": 1.63, "neighbours": "1 N at 1.49 Å and 1 B at 1.63 Å", "spin_on_each_atom": {"HSE06": 0.227, "DD-PBE0": 0.227, "r²SCAN": 0.224, "PBEsol": 0.216}, "spin_in_its_sphere_in_HSE06": {"s": 0.007, "p": 0.092}, "isotropic_a_MHz": {"HSE06": 11.5, "DD-PBE0": 11.4, "r²SCAN": 28.4, "PBEsol": 11.1}, "core's_part_of_a_in_HSE06_MHz": -15.6, "axial_b_MHz": {"HSE06": 12.3, "DD-PBE0": 12.3, "r²SCAN": 12.5, "PBEsol": 11.9}, "principal_values_in_HSE06_MHz": [36.2, -2.15, 0.44], "axis_of_b_in_HSE06": "0.00 0.00 1.00", "quadrupole_coupling_eQVzz/h_MHz": {"HSE06": 3.5, "DD-PBE0": 3.51, "r²SCAN": 3.47, "PBEsol": 3.3}, "η_in_HSE06": 0.99}, {"nucleus": "¹¹B", "count": 1, "place_Å": "0.69 1.97 -0.01", "from_the_nearest_atom_with_the_most_spin_Å": 1.58, "neighbours": "2 N at 1.43 to 1.44 Å and 1 B at 1.58 Å", "spin_on_each_atom": {"HSE06": 0.052, "DD-PBE0": 0.051, "r²SCAN": 0.048, "PBEsol": 0.049}, "spin_in_its_sphere_in_HSE06": {"s": -0.002, "p": 0.013}, "isotropic_a_MHz": {"HSE06": -15.2, "DD-PBE0": -15.2, "r²SCAN": -16.5, "PBEsol": -12.9}, "core's_part_of_a_in_HSE06_MHz": -2.3, "axial_b_MHz": {"HSE06": 2.5, "DD-PBE0": 2.49, "r²SCAN": 2.43, "PBEsol": 2.31}, "principal_values_in_HSE06_MHz": [-18.9, -16.6, -10.3], "axis_of_b_in_HSE06": "0.00 0.00 1.00", "quadrupole_coupling_eQVzz/h_MHz": {"HSE06": 4.68, "DD-PBE0": 4.7, "r²SCAN": 4.7, "PBEsol": 4.44}, "η_in_HSE06": 0.62}, {"nucleus": "¹¹B", "count": 1, "place_Å": "-1.96 1.85 0.00", "from_the_nearest_atom_with_the_most_spin_Å": 1.63, "neighbours": "2 N at 1.44 to 1.47 Å and 1 B at 1.63 Å", "spin_on_each_atom": {"HSE06": 0.059, "DD-PBE0": 0.059, "r²SCAN": 0.056, "PBEsol": 0.059}, "spin_in_its_sphere_in_HSE06": {"s": -0.001, "p": 0.019}, "isotropic_a_MHz": {"HSE06": -12.4, "DD-PBE0": -12.5, "r²SCAN": -12.5, "PBEsol": -9.92}, "core's_part_of_a_in_HSE06_MHz": -3.32, "axial_b_MHz": {"HSE06": 3.16, "DD-PBE0": 3.14, "r²SCAN": 3.1, "PBEsol": 3.2}, "principal_values_in_HSE06_MHz": [-16.6, -14.6, -6.11], "axis_of_b_in_HSE06": "0.00 0.00 1.00", "quadrupole_coupling_eQVzz/h_MHz": {"HSE06": 4.39, "DD-PBE0": 4.41, "r²SCAN": 4.4, "PBEsol": 4.14}, "η_in_HSE06": 0.49}, {"nucleus": "¹¹B", "count": 1, "place_Å": "0.47 -2.39 0.00", "from_the_nearest_atom_with_the_most_spin_Å": 3.56, "neighbours": "2 N at 1.43 to 1.46 Å", "spin_on_each_atom": {"HSE06": 0.019, "DD-PBE0": 0.018, "r²SCAN": 0.02, "PBEsol": 0.026}, "spin_in_its_sphere_in_HSE06": {"s": -0.001, "p": 0.005}, "isotropic_a_MHz": {"HSE06": -7.39, "DD-PBE0": -7.35, "r²SCAN": -6.78, "PBEsol": -6.71}, "core's_part_of_a_in_HSE06_MHz": -1.16, "axial_b_MHz": {"HSE06": 1.15, "DD-PBE0": 1.11, "r²SCAN": 1.23, "PBEsol": 1.61}, "principal_values_in_HSE06_MHz": [-9.19, -7.89, -5.09], "axis_of_b_in_HSE06": "0.00 0.00 1.00", "quadrupole_coupling_eQVzz/h_MHz": {"HSE06": 3.61, "DD-PBE0": 3.62, "r²SCAN": 3.61, "PBEsol": 3.31}, "η_in_HSE06": 0.33}, {"nucleus": "¹¹B", "count": 1, "place_Å": "1.89 -0.15 -0.01", "from_the_nearest_atom_with_the_most_spin_Å": 2.71, "neighbours": "2 N at 1.39 to 1.40 Å", "spin_on_each_atom": {"HSE06": 0.0, "DD-PBE0": 0.001, "r²SCAN": -0.007, "PBEsol": 0.003}, "spin_in_its_sphere_in_HSE06": {"s": -0.002, "p": -0.007}, "isotropic_a_MHz": {"HSE06": -7.24, "DD-PBE0": -7.16, "r²SCAN": -11.3, "PBEsol": -7.12}, "core's_part_of_a_in_HSE06_MHz": 1.02, "axial_b_MHz": {"HSE06": 0.61, "DD-PBE0": 0.62, "r²SCAN": 0.68, "PBEsol": 0.48}, "principal_values_in_HSE06_MHz": [-8.03, -7.67, -6.01], "axis_of_b_in_HSE06": "0.78 -0.63 0.00", "quadrupole_coupling_eQVzz/h_MHz": {"HSE06": -4.54, "DD-PBE0": -4.57, "r²SCAN": -4.51, "PBEsol": -4.15}, "η_in_HSE06": 0.11}, {"nucleus": "¹⁴N", "count": 1, "place_Å": "1.93 1.24 -0.01", "from_the_nearest_atom_with_the_most_spin_Å": 2.51, "neighbours": "3 B at 1.39 to 1.44 Å", "spin_on_each_atom": {"HSE06": 0.037, "DD-PBE0": 0.037, "r²SCAN": 0.039, "PBEsol": 0.039}, "spin_in_its_sphere_in_HSE06": {"s": 0.001, "p": 0.025}, "isotropic_a_MHz": {"HSE06": 0.76, "DD-PBE0": 0.78, "r²SCAN": 1.69, "PBEsol": 0.03}, "core's_part_of_a_in_HSE06_MHz": -2.06, "axial_b_MHz": {"HSE06": 2.07, "DD-PBE0": 2.07, "r²SCAN": 2.21, "PBEsol": 2.15}, "principal_values_in_HSE06_MHz": [4.9, -1.51, -1.11], "axis_of_b_in_HSE06": "0.00 0.00 1.00", "quadrupole_coupling_eQVzz/h_MHz": {"HSE06": -0.99, "DD-PBE0": -0.99, "r²SCAN": -1.05, "PBEsol": -1.02}, "η_in_HSE06": 0.17}, {"nucleus": "¹⁴N", "count": 2, "place_Å": "-0.69 -0.29 3.34", "from_the_nearest_atom_with_the_most_spin_Å": 3.59, "neighbours": "3 B at 1.44 to 1.45 Å", "spin_on_each_atom": {"HSE06": 0.017, "DD-PBE0": 0.017, "r²SCAN": 0.018, "PBEsol": 0.017}, "spin_in_its_sphere_in_HSE06": {"s": 0.001, "p": 0.009}, "isotropic_a_MHz": {"HSE06": 2.53, "DD-PBE0": 2.56, "r²SCAN": 3.02, "PBEsol": 2.21}, "core's_part_of_a_in_HSE06_MHz": -0.65, "axial_b_MHz": {"HSE06": 0.78, "DD-PBE0": 0.78, "r²SCAN": 0.89, "PBEsol": 0.78}, "principal_values_in_HSE06_MHz": [4.09, 1.76, 1.74], "axis_of_b_in_HSE06": "-0.09 -0.14 0.99", "quadrupole_coupling_eQVzz/h_MHz": {"HSE06": -0.1, "DD-PBE0": -0.11, "r²SCAN": -0.03, "PBEsol": 0.15}}], "agreement_between_methods": {"about": "Each is against HSE06. The overlap is 1 − Σ|s − s′|/Σ(|s| + |s′|) over all atoms, and is 1 where their spins are the same. The counts and the mean are over the shells above that have a principal value of 5 MHz or more in HSE06, and the mean is of the changes' sizes, in the principal value whose axis lies nearest to that of HSE06's largest. DD-PBE0 has nearly HSE06's share of exact exchange in this host, so their agreement is little test.", "DD-PBE0": {"overlap_of_the_atoms'_spins": 1.0, "shells_with_the_same_sign_of_a": "6 of 6", "same_strongest_shell": true, "mean_change_in_the_largest_principal_value_percent": 0}, "r²SCAN": {"overlap_of_the_atoms'_spins": 0.98, "shells_with_the_same_sign_of_a": "6 of 6", "same_strongest_shell": true, "mean_change_in_the_largest_principal_value_percent": 24}, "PBEsol": {"overlap_of_the_atoms'_spins": 0.94, "shells_with_the_same_sign_of_a": "6 of 6", "same_strongest_shell": true, "mean_change_in_the_largest_principal_value_percent": 8}}, "host_crystal": {"space_group": "P6_3/mmc", "primitive_cell_Å": ["2.5040 0.0000 0.0000", "-1.2520 2.1685 0.0000", "0.0000 0.0000 6.6610"], "supercell_matrix": [[-2, 3, -1], [-2, 3, 1], [5, 3, -1]], "nearest_image_Å": 12.8}, "run_times": ["a rough start in PBEsol or PBEsol+U, an HSE06 relaxation, and the couplings in HSE06 and then in the three other methods, in VASP (167 atoms): 2,707 s on 16 vCPUs (AMD EPYC)."]}